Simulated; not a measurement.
{"formula": "La2Cu2O5", "space_group": "P4_2/m", "property": "refractive index and optical absorption", "method": {"name": "r²SCAN by independent particles, moved to HSE06's gap, without excitons, local fields, phonons or spin–orbit coupling", "program": "dft", "known_error": "We have no test on magnets, and in our tests on 54 other crystals with direct gaps over 1.2 eV, it missed the refractive index measured below the gap by 3% on average."}, "notes": ["The onsets share the error of HSE06's gap. In our tests on nine magnetic oxides of copper, HSE06's gap was always wider than the measured one, by 1.4 eV on average.", "The remaining notes are on the crystal's structure and ground state.", "r²SCAN can choose the wrong magnetic order, or give one to a crystal that really has none."], "caution": "Some of these results are doubtful; see the notes after them.", "values": {"refractive_index_at_long_wavelengths": 2.18, "electronic_permittivity": 4.76, "refractive_index_at_589_nm": 2.29, "refractive_index_at_589_nm_by_polarisation": {"across c": 2.19, "along c": 2.48}, "birefringence_at_long_wavelengths": 0.205, "birefringence_at_589_nm": 0.288, "abbe_number": 12, "onset_of_direct_absorption_at_1_per_μm_eV": 3.12, "onset_above_band_gap_eV": 0.0, "onset_of_direct_absorption_at_10_per_μm_eV": 3.17, "direct_absorption_at_589_nm_per_μm": 0, "efficiency_of_an_ideal_solar_cell_0.5_μm_thick_by_direct_absorption_percent": 3.3}, "structure": {"cell": {"a": 6.639, "c": 5.548}, "sites": [["La", "4j", 0.1085, 0.268, 0], ["Cu", "4j", 0.4133, 0.6815, 0], ["O", "2e", 0, 0, 0.25], ["O", "8k", 0.2154, 0.5935, 0.2423]], "relaxed_in": "r²SCAN", "starting_structure": "a calculated one from the Alexandria database"}, "ground_state": {"method": "r²SCAN", "program": "dft", "energy_above_hull_meV_per_atom": 25, "magnetic_order": "antiferromagnetic"}, "notes_on_the_results": {"notes": ["Every transition is moved up by 2.09 eV, which makes the least direct gap 3.12 eV, as in HSE06. That is also its band gap.", "The transition across r²SCAN's least direct gap is weak: its Kane energy 2|p|²/m is 0.04 eV, as a mean over polarisations (0.00 across c and 0.12 along c). No transition at that point up to 3.0 eV higher has a mean Kane energy of 1 eV. But absorption is strong just above that gap, so the transition across the least direct gap doesn't describe the edge.", "Up to 10 eV, the mean ε₂, smoothed, has peaks of 5.2 at 3.6 eV, 3.9 at 5.3 eV and 4.3 at 8.6 eV.", "Sunlight (AM1.5G) offers 1.3 mA/cm² above the band gap of 3.11 eV, of which a film 500 nm thick on a mirror, with no reflection at its front, absorbs 1.3. With only the radiative loss of a perfect absorber with that gap, a film's efficiency would be 3.3%. That is as uncertain as the absorption near the edge.", "The shift exceeds the gap that it corrects, so the strength of the absorption near the edge is uncertain. Where that absorption is strong, the index is uncertain too, even at long wavelengths. In a magnet one shift for all transitions is crude, and those within an ion's own shell, which colour many such crystals, are missing. Its magnetic order, with its orbitals, has less symmetry than the given structure, and so adds to any difference between polarisations. Domains, or warmth, would average that part out. r²SCAN misplaces the f levels of La, so the transitions from or to them are unreliable.", "The remaining notes are on the crystal's structure and ground state.", "Another structure of this formula, a measured one (COD 2005541) in space group Pbam, lies 10 meV per atom below the crystal.", "Without a U, the gap in r²SCAN of a compound with moments on an open d shell can be several times too narrow."]}, "run_times": {"this_property": ["HSE06 single point with band energies (36 atoms, 16 k-points, bands at 3 k-points, spin-polarised): 2.0 min on 32 vCPUs (AMD EPYC).", "r²SCAN single point with independent-particle optics, 2 runs (36 atoms, 96 k-points, spin-polarised): 76 s (1 k-point for the optics, 142 empty bands) and 45 min (202 empty bands) on 16 vCPUs (AMD EPYC).", "Together these used 13 vCPU-hours."]}}